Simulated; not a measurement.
{"formula": "InGaAs2", "space_group": "R3m", "property": "surface energy and band edges", "of": {"face": "(1 0 -1 1)", "terminations": ["half a plane of In, with As at 1.35 Å beneath it as cut", "half a plane of In, with As at 0.46 Å beneath it as cut"]}, "method": {"name": "r²SCAN+rVV10 on a slab", "program": "dft"}, "notes": ["The cut leaves half of one plane on each side, and a face that ends in a whole plane can have very different values.", "The cut breaks 7.0 In–As (2.58 to 2.63 Å) and 3.5 Ga–As (2.51 Å) bonds per nm², for the two new faces together.", "The slab's two sides differ, so its energy and stress are their means, and any pair of numbers is in the order of the terminations.", "The slab is bare and stoichiometric. A learned potential (PET-OMat) chose its cut."], "caution": "Some of these results are doubtful; see the notes after them.", "values": {"mean_surface_energy_J_per_m2": null, "ionisation_energy_eV": null, "electron_affinity_eV": null}, "structure": {"cell": {"a": 4.147, "c": 20.384}, "sites": [["In", "3a", 0, 0, 0], ["Ga", "3a", 0, 0, 0.4995], ["As", "3a", 0, 0, 0.1291], ["As", "3a", 0, 0, 0.619]], "relaxed_in": "r²SCAN+rVV10", "starting_structure": "a calculated one from the Alexandria database", "slab": {"atoms": 48, "thickness_A": 21.2, "surface_cell": {"a": 7.2, "b": 8.29, "gamma": 73.3}}}, "ground_state": {"method": "r²SCAN+rVV10", "program": "dft", "energy_above_hull_meV_per_atom": 34, "magnetic_order": "none"}, "notes_on_the_results": {"notes": ["As cut, the slab seems to have an electric field inside, from a polar cut or from charge that passes between its sides, and it wasn't relaxed. Another termination of this face needn't have one. Such a field tilts a slab's levels, and makes its energy depend on its thickness. So its figures are unreliable, and none is given as a value.", "The remaining notes are on the crystal's structure and ground state.", "Another structure of this formula, one from Alexandria in space group I-42d, lies 25 meV per atom below the crystal.", "In r²SCAN+rVV10, a gap as narrow as this crystal's is often half the real one, or less."], "on_the_method": {"known_error": "None applies, since it gives no value."}}, "run_times": {"this_property": ["The learned potential PET-OMat, first guess at the structure, which DFT may not use (4 atoms): 10 s on 4 vCPUs (AMD EPYC).", "The learned potential PET-OMat, screening and relaxations of candidate slabs, 4 runs (at most 128 atoms): from 29 s (1 face) to 3.4 min (12 faces) on 16 vCPUs, summing to 5.5 min.", "r²SCAN+rVV10 relaxation in a fixed cell, 4 runs (cell with vacuum): from 31 s (28 atoms, 12 k-points, 4 steps) to 75 s (40 atoms, 16 k-points, 5 steps) on 16 vCPUs (AMD EPYC), summing to 3.8 min.", "r²SCAN+rVV10 single point, 18 runs: from 20 s (28 atoms, 8 k-points, cell with vacuum) to 4.6 min (56 atoms, 56 k-points, cell with vacuum) on 16 vCPUs (AMD EPYC), summing to 26 min.", "r²SCAN+rVV10 single point, 7 runs: from 19 s (4 atoms, 272 k-points) to 1.9 min (4 atoms, 2,128 k-points) on 4 vCPUs (AMD EPYC), summing to 4.4 min.", "r²SCAN+rVV10 single point with band energies, 2 runs (40 atoms, cell with vacuum): 76 s (21 k-points, bands at 21 k-points) and 84 s (16 k-points, bands at 20 k-points) on 16 vCPUs (AMD EPYC).", "r²SCAN+rVV10 single point with band energies (4 atoms, 196 k-points, bands at 1 k-point): 8 s on 4 vCPUs (AMD EPYC).", "HSE06 single point with band energies, 2 runs (4 atoms, 196 k-points): 16 s (bands at 3 k-points) and 24 s (bands at 2 k-points) on 16 vCPUs (AMD EPYC).", "HSE06 single point, 2 runs (28 atoms, cell with vacuum): 9.3 min (9 k-points) and 13 min (8 k-points) on 16 vCPUs (AMD EPYC).", "Together these used 17 vCPU-hours.", "These runs were for 6 cuts of its faces together."]}}